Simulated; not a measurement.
{"formula": "ZnS", "space_group": "P3m1", "property": "infrared spectrum", "method": {"name": "r²SCAN, from the harmonic vibrations at Γ and the Born charges", "program": "dft", "known_error": "In our tests of r²SCAN on 200 measured infrared and Raman lines of 41 crystals, half of the frequencies were within 1.6% and nine in ten within 7%, soft ones worst, but no intensity was compared with a measurement."}, "notes": ["By symmetry, the optical modes are 19A1 + 19E, seen in both Raman and infrared spectra.", "Only a few kinds of bond are examined in naming a mode's motion, so it may also stretch others.", "The lines are at their harmonic, transverse frequencies. Stability away from Γ wasn't calculated. Intensities are areas, averaged over directions and for a mole of the formula as it's written. A relative one has the largest as 100. Brackets give the direction of the field that is absorbed. Only the main shares of the kinetic energy are given.", "The remaining notes are on the crystal's structure and ground state.", "The gap in r²SCAN is typically 20 to 30% too narrow, by our tests."], "structure": {"cell": {"a": 3.81, "c": 31.133}, "sites": [["Zn", "1a", 0, 0, 0], ["Zn", "1a", 0, 0, 0.2002], ["Zn", "1a", 0, 0, 0.4004], ["Zn", "1a", 0, 0, 0.7002], ["Zn", "1b", "1/3", "2/3", 0.1001], ["Zn", "1b", "1/3", "2/3", 0.5003], ["Zn", "1b", "1/3", "2/3", 0.8001], ["Zn", "1c", "2/3", "1/3", 0.3003], ["Zn", "1c", "2/3", "1/3", 0.6002], ["Zn", "1c", "2/3", "1/3", 0.9001], ["S", "1a", 0, 0, 0.0749], ["S", "1a", 0, 0, 0.2751], ["S", "1a", 0, 0, 0.4753], ["S", "1a", 0, 0, 0.7751], ["S", "1b", "1/3", "2/3", 0.1752], ["S", "1b", "1/3", "2/3", 0.5752], ["S", "1b", "1/3", "2/3", 0.8751], ["S", "1c", "2/3", "1/3", 0.3753], ["S", "1c", "2/3", "1/3", 0.6752], ["S", "1c", "2/3", "1/3", 0.975]], "relaxed_in": "r²SCAN", "starting_structure": "a calculated one from the Materials Project"}, "values": {"infrared_active_lines": 38, "strongest_line_cm-1": 273, "its_intensity_km_per_mol": 345, "total_intensity_km_per_mol": 535, "highest_polar_longitudinal_frequency_cm-1": 343, "lines": [{"frequency_cm-1": 28, "symmetry": "E (⊥ c)", "relative_intensity": 0, "raman_active": true, "kinetic_energy": "Zn 68%, S 32%"}, {"frequency_cm-1": 28, "symmetry": "E (⊥ c)", "relative_intensity": 0, "raman_active": true, "kinetic_energy": "Zn 68%, S 32%"}, {"frequency_cm-1": 50, "symmetry": "E (⊥ c)", "relative_intensity": 0, "raman_active": true, "kinetic_energy": "Zn 71%, S 29%"}, {"frequency_cm-1": 50, "symmetry": "E (⊥ c)", "relative_intensity": 0, "raman_active": true, "kinetic_energy": "Zn 71%, S 29%"}, {"frequency_cm-1": 63, "symmetry": "A1 (∥ c)", "relative_intensity": 0, "raman_active": true, "kinetic_energy": "Zn 69%, S 31%"}, {"frequency_cm-1": 63, "symmetry": "A1 (∥ c)", "relative_intensity": 0, "raman_active": true, "kinetic_energy": "Zn 69%, S 31%"}, {"frequency_cm-1": 63, "symmetry": "E (⊥ c)", "relative_intensity": 0, "raman_active": true, "kinetic_energy": "Zn 73%, S 27%"}, {"frequency_cm-1": 64, "symmetry": "E (⊥ c)", "relative_intensity": 0, "raman_active": true, "kinetic_energy": "Zn 73%, S 27%"}, {"frequency_cm-1": 70, "symmetry": "E (⊥ c)", "relative_intensity": 0, "raman_active": true, "kinetic_energy": "Zn 75%, S 25%"}, {"frequency_cm-1": 70, "symmetry": "E (⊥ c)", "relative_intensity": 0, "raman_active": true, "kinetic_energy": "Zn 75%, S 25%"}, {"frequency_cm-1": 72, "symmetry": "E (⊥ c)", "relative_intensity": 0, "raman_active": true, "kinetic_energy": "Zn 76%, S 24%"}, {"frequency_cm-1": 118, "symmetry": "A1 (∥ c)", "relative_intensity": 0, "raman_active": true, "kinetic_energy": "Zn 75%, S 25%"}, {"frequency_cm-1": 119, "symmetry": "A1 (∥ c)", "relative_intensity": 0, "raman_active": true, "kinetic_energy": "Zn 75%, S 25%"}, {"frequency_cm-1": 161, "symmetry": "A1 (∥ c)", "relative_intensity": 0, "raman_active": true, "kinetic_energy": "Zn 84%, S 16%"}, {"frequency_cm-1": 162, "symmetry": "A1 (∥ c)", "relative_intensity": 0, "raman_active": true, "kinetic_energy": "Zn 84%, S 16%"}, {"frequency_cm-1": 188, "symmetry": "A1 (∥ c)", "relative_intensity": 0, "raman_active": true, "kinetic_energy": "Zn 93%"}, {"frequency_cm-1": 188, "symmetry": "A1 (∥ c)", "relative_intensity": 0, "raman_active": true, "kinetic_energy": "Zn 93%"}, {"frequency_cm-1": 196, "symmetry": "A1 (∥ c)", "relative_intensity": 0, "raman_active": true, "kinetic_energy": "Zn 97%"}, {"frequency_cm-1": 273, "symmetry": "A1 (∥ c)", "relative_intensity": 52, "raman_active": true, "kinetic_energy": "S 67%, Zn 33%", "motion": "stretches Zn–S"}, {"frequency_cm-1": 273, "symmetry": "E (⊥ c)", "relative_intensity": 100, "raman_active": true, "kinetic_energy": "S 67%, Zn 33%", "motion": "stretches Zn–S"}, {"frequency_cm-1": 275, "symmetry": "E (⊥ c)", "relative_intensity": 0, "raman_active": true, "kinetic_energy": "S 68%, Zn 32%", "motion": "stretches Zn–S"}, {"frequency_cm-1": 275, "symmetry": "E (⊥ c)", "relative_intensity": 2, "raman_active": true, "kinetic_energy": "S 69%, Zn 31%", "motion": "stretches Zn–S"}, {"frequency_cm-1": 277, "symmetry": "E (⊥ c)", "relative_intensity": 0, "raman_active": true, "kinetic_energy": "S 71%, Zn 29%", "motion": "stretches Zn–S"}, {"frequency_cm-1": 279, "symmetry": "E (⊥ c)", "relative_intensity": 0, "raman_active": true, "kinetic_energy": "S 71%, Zn 29%", "motion": "stretches Zn–S"}, {"frequency_cm-1": 282, "symmetry": "E (⊥ c)", "relative_intensity": 0, "raman_active": true, "kinetic_energy": "S 73%, Zn 27%", "motion": "stretches Zn–S"}, {"frequency_cm-1": 283, "symmetry": "E (⊥ c)", "relative_intensity": 0, "raman_active": true, "kinetic_energy": "S 74%, Zn 26%", "motion": "stretches Zn–S"}, {"frequency_cm-1": 285, "symmetry": "E (⊥ c)", "relative_intensity": 0, "raman_active": true, "kinetic_energy": "S 75%, Zn 25%", "motion": "stretches Zn–S"}, {"frequency_cm-1": 287, "symmetry": "E (⊥ c)", "relative_intensity": 0, "raman_active": true, "kinetic_energy": "S 75%, Zn 25%", "motion": "stretches Zn–S"}, {"frequency_cm-1": 288, "symmetry": "E (⊥ c)", "relative_intensity": 0, "raman_active": true, "kinetic_energy": "S 76%, Zn 24%", "motion": "stretches Zn–S"}, {"frequency_cm-1": 338, "symmetry": "A1 (∥ c)", "relative_intensity": 0, "raman_active": true, "kinetic_energy": "S 95%", "motion": "stretches Zn–S"}, {"frequency_cm-1": 338, "symmetry": "A1 (∥ c)", "relative_intensity": 0, "raman_active": true, "kinetic_energy": "S 93%", "motion": "stretches Zn–S"}, {"frequency_cm-1": 338, "symmetry": "A1 (∥ c)", "relative_intensity": 0, "raman_active": true, "kinetic_energy": "S 93%", "motion": "stretches Zn–S"}, {"frequency_cm-1": 339, "symmetry": "A1 (∥ c)", "relative_intensity": 0, "raman_active": true, "kinetic_energy": "S 85%", "motion": "stretches Zn–S"}, {"frequency_cm-1": 339, "symmetry": "A1 (∥ c)", "relative_intensity": 0, "raman_active": true, "kinetic_energy": "S 84%, Zn 16%", "motion": "stretches Zn–S"}, {"frequency_cm-1": 340, "symmetry": "A1 (∥ c)", "relative_intensity": 0, "raman_active": true, "kinetic_energy": "S 75%, Zn 25%", "motion": "stretches Zn–S"}, {"frequency_cm-1": 341, "symmetry": "A1 (∥ c)", "relative_intensity": 0, "raman_active": true, "kinetic_energy": "S 76%, Zn 24%", "motion": "stretches Zn–S"}, {"frequency_cm-1": 342, "symmetry": "A1 (∥ c)", "relative_intensity": 0, "raman_active": true, "kinetic_energy": "S 70%, Zn 30%", "motion": "stretches Zn–S"}, {"frequency_cm-1": 342, "symmetry": "A1 (∥ c)", "relative_intensity": 0, "raman_active": true, "kinetic_energy": "S 70%, Zn 30%", "motion": "stretches Zn–S"}]}, "measured": ["Measured on ZnS (zincblende, F-43m): zone-centre LO phonon 349 cm⁻¹ (300 K).", "Measured on ZnS (zincblende, F-43m): zone-centre LO phonon 352 cm⁻¹ (298 K)."], "ground_state": {"method": "r²SCAN", "program": "dft", "energy_above_hull_meV_per_atom": 0, "magnetic_order": "none"}, "notes_on_the_results": {"notes": ["The Born charges, as means over directions and each element's atoms, are 1.98 for Zn and −1.98 for S."]}, "run_times": {"this_property": ["r²SCAN DFPT Γ-point phonons, permittivity and Born charges with their ground state (20 atoms, 49 k-points, further k-points of its own for the field's response): 2.0 min on 16 vCPUs (AMD EPYC)."]}}